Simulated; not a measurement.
{"series": "Core levels after adsorption of NEt3 on the close-packed faces of bare metals", "what_changes": "the metal", "about": "These values are gathered from the members' own records, and the series may have further members that aren't given here. A pair of members is compared in the methods that have both. The methods disagree on it if two put it in opposite orders, each by more than any stated margin, and it's otherwise too close to tell if one is within that margin. Signs are counted likewise. A percentage is null where the mean size is within the margin. Agreement between methods doesn't show that they're right.", "quantities": [{"quantity": "N 1s binding energy from the Fermi level, in eV", "methods_and_checks": ["Plane-wave PAW DFT in VASP 6.6.1, as the difference of total energies with and without a core hole, corrected on a surface for the hole's periodic images. Each functional takes the same structure, which r²SCAN+rVV10 in our DFT code relaxed, mostly from a learned potential's proposal. Each element's binding energies are tied to one measured line, so the functionals' agreement on their size shows little, and it's their changes between members that test them. The runs have a frozen core, and on our test molecules r²SCAN's 2p shifts of Al, Si, P and S were on average 6 to 7% larger than all-electron PySCF's, by up to 0.6 eV, and some metals' were off by as large a share or more. A small shift whose initial- and final-state parts nearly cancel can be off by a larger one. A member with unlike atoms of an element gives the sort that its note names. Unless the quantity names an element, that atom can be of another element from one member to the next, as the one that binds comes first. Outside metals each face has its own zero, its vacuum level, so a change of binding energy between faces includes that of their potentials, and spectra wouldn't show it as it stands. Members can differ in their site and coverage, and their own records have the known errors."], "members": [{"member": "bare Co(0001)", "note": "1s of N in NEt3, bonded to 3 C, and to Co of the surface; its own record has a doubt; its sort is unchecked against measurements. With a hole in every cell the work function is under 2 eV, so the species probably draws too many electrons.", "r²SCAN": 399.61, "RPBE": 399.68, "PBEsol": 399.73}, {"member": "bare Cu(111)", "note": "1s of N in NEt3 (which has no bond to the surface), bonded to 3 C; its own record has a doubt; its sort is unchecked against measurements", "r²SCAN": 398.91, "RPBE": 398.95, "PBEsol": 398.99}, {"member": "bare Mo(110)", "note": "1s of N in NEt3, bonded to 3 C, and to Mo of the surface; its sort is unchecked against measurements", "r²SCAN": 400.12, "RPBE": 400.12, "PBEsol": 400.18}, {"member": "bare Ru(0001)", "note": "1s of N in NEt3, bonded to 3 C, and to Ru of the surface; its sort is unchecked against measurements", "r²SCAN": 399.89, "RPBE": 399.89, "PBEsol": 399.96}, {"member": "bare W(110)", "note": "1s of N in NEt3, bonded to 3 C, and to W of the surface; its sort is unchecked against measurements", "r²SCAN": 400.04, "RPBE": 400.07, "PBEsol": 400.16}], "agreement": {"margin": 0.1, "all methods": {"on_each_member's_sign": {"agree": 5, "disagree": 0}, "on_each_pair's_order": {"agree": 9, "disagree": 0, "too_close_to_tell": 1}}, "RPBE against r²SCAN": {"on_each_member's_sign": {"agree": 5, "disagree": 0}, "on_each_pair's_order": {"agree": 9, "disagree": 0, "too_close_to_tell": 1}, "mean_difference": 0.028, "mean_absolute_difference_as_percent_of_the_mean_size": 0.0, "mean_absolute_difference_in_changes_between_members_as_percent_of_their_mean_size": 6.3}, "PBEsol against r²SCAN": {"on_each_member's_sign": {"agree": 5, "disagree": 0}, "on_each_pair's_order": {"agree": 9, "disagree": 0, "too_close_to_tell": 1}, "mean_difference": 0.09, "mean_absolute_difference_as_percent_of_the_mean_size": 0.0, "mean_absolute_difference_in_changes_between_members_as_percent_of_their_mean_size": 6.0}}}, {"quantity": "shift from free NEt3's N bonded to 3 C, in eV", "methods_and_checks": ["Plane-wave PAW DFT in VASP 6.6.1, as the difference of total energies with and without a core hole, corrected on a surface for the hole's periodic images. Each functional takes the same structure, which r²SCAN+rVV10 in our DFT code relaxed, mostly from a learned potential's proposal. Each element's binding energies are tied to one measured line, so the functionals' agreement on their size shows little, and it's their changes between members that test them. The runs have a frozen core, and on our test molecules r²SCAN's 2p shifts of Al, Si, P and S were on average 6 to 7% larger than all-electron PySCF's, by up to 0.6 eV, and some metals' were off by as large a share or more. A small shift whose initial- and final-state parts nearly cancel can be off by a larger one. A member with unlike atoms of an element gives the sort that its note names. Unless the quantity names an element, that atom can be of another element from one member to the next, as the one that binds comes first. Outside metals each face has its own zero, its vacuum level, so a change of binding energy between faces includes that of their potentials, and spectra wouldn't show it as it stands. Members can differ in their site and coverage, and their own records have the known errors."], "members": [{"member": "bare Co(0001)", "note": "1s of N in NEt3, bonded to 3 C, and to Co of the surface; counted from free NEt3's N bonded to 3 C; its own record has a doubt; its sort is unchecked against measurements. With a hole in every cell the work function is under 2 eV, so the species probably draws too many electrons.", "r²SCAN": 0.46, "RPBE": 0.31, "PBEsol": 0.49}, {"member": "bare Cu(111)", "note": "1s of N in NEt3 (which has no bond to the surface), bonded to 3 C; counted from free NEt3's N bonded to 3 C; its own record has a doubt; its sort is unchecked against measurements", "r²SCAN": -0.41, "RPBE": -0.59, "PBEsol": -0.42}, {"member": "bare Mo(110)", "note": "1s of N in NEt3, bonded to 3 C, and to Mo of the surface; counted from free NEt3's N bonded to 3 C; its sort is unchecked against measurements", "r²SCAN": 0.59, "RPBE": 0.41, "PBEsol": 0.58}, {"member": "bare Ru(0001)", "note": "1s of N in NEt3, bonded to 3 C, and to Ru of the surface; counted from free NEt3's N bonded to 3 C; its sort is unchecked against measurements", "r²SCAN": 0.77, "RPBE": 0.61, "PBEsol": 0.8}, {"member": "bare W(110)", "note": "1s of N in NEt3, bonded to 3 C, and to W of the surface; counted from free NEt3's N bonded to 3 C; its sort is unchecked against measurements", "r²SCAN": 0.79, "RPBE": 0.6, "PBEsol": 0.74}], "agreement": {"margin": 0.1, "all methods": {"on_each_member's_sign": {"agree": 5, "disagree": 0}, "on_each_pair's_order": {"agree": 8, "disagree": 0, "too_close_to_tell": 2}}, "RPBE against r²SCAN": {"on_each_member's_sign": {"agree": 5, "disagree": 0}, "on_each_pair's_order": {"agree": 8, "disagree": 0, "too_close_to_tell": 2}, "mean_difference": -0.172, "mean_absolute_difference_as_percent_of_the_mean_size": 28.5, "mean_absolute_difference_in_changes_between_members_as_percent_of_their_mean_size": 3.7}, "PBEsol against r²SCAN": {"on_each_member's_sign": {"agree": 5, "disagree": 0}, "on_each_pair's_order": {"agree": 8, "disagree": 0, "too_close_to_tell": 2}, "mean_difference": -0.002, "mean_absolute_difference_as_percent_of_the_mean_size": 4.3, "mean_absolute_difference_in_changes_between_members_as_percent_of_their_mean_size": 7.4}}}, {"quantity": "C 1s binding energy from the Fermi level, in eV", "methods_and_checks": ["Plane-wave PAW DFT in VASP 6.6.1, as the difference of total energies with and without a core hole, corrected on a surface for the hole's periodic images. Each functional takes the same structure, which r²SCAN+rVV10 in our DFT code relaxed, mostly from a learned potential's proposal. Each element's binding energies are tied to one measured line, so the functionals' agreement on their size shows little, and it's their changes between members that test them. The runs have a frozen core, and on our test molecules r²SCAN's 2p shifts of Al, Si, P and S were on average 6 to 7% larger than all-electron PySCF's, by up to 0.6 eV, and some metals' were off by as large a share or more. A small shift whose initial- and final-state parts nearly cancel can be off by a larger one. A member with unlike atoms of an element gives the sort that its note names. Unless the quantity names an element, that atom can be of another element from one member to the next, as the one that binds comes first. Outside metals each face has its own zero, its vacuum level, so a change of binding energy between faces includes that of their potentials, and spectra wouldn't show it as it stands. Members can differ in their site and coverage, and their own records have the known errors."], "members": [{"member": "bare Co(0001)", "note": "1s of C in NEt3, bonded to 2 H, N and C; its own record has a doubt; its sort is unchecked against measurements. With a hole in every cell the work function is under 2 eV, so the species probably draws too many electrons.", "r²SCAN": 285.89, "RPBE": 285.9, "PBEsol": 285.83}, {"member": "bare Cu(111)", "note": "1s of C in NEt3 (which has no bond to the surface), bonded to 2 H, N and C; its own record has a doubt; its sort is unchecked against measurements", "r²SCAN": 285.33, "RPBE": 285.34, "PBEsol": 285.3}, {"member": "bare Mo(110)", "note": "1s of C in NEt3, bonded to 2 H, N and C; its sort is unchecked against measurements", "r²SCAN": 285.83, "RPBE": 285.78, "PBEsol": 285.74}, {"member": "bare Ru(0001)", "note": "1s of C in NEt3, bonded to 2 H, N and C; its sort is unchecked against measurements", "r²SCAN": 285.76, "RPBE": 285.71, "PBEsol": 285.66}, {"member": "bare W(110)", "note": "1s of C in NEt3, bonded to 2 H, N and C; its sort is unchecked against measurements", "r²SCAN": 285.71, "RPBE": 285.68, "PBEsol": 285.67}], "agreement": {"margin": 0.1, "all methods": {"on_each_member's_sign": {"agree": 5, "disagree": 0}, "on_each_pair's_order": {"agree": 6, "disagree": 0, "too_close_to_tell": 4}}, "RPBE against r²SCAN": {"on_each_member's_sign": {"agree": 5, "disagree": 0}, "on_each_pair's_order": {"agree": 6, "disagree": 0, "too_close_to_tell": 4}, "mean_difference": -0.022, "mean_absolute_difference_as_percent_of_the_mean_size": 0.0, "mean_absolute_difference_in_changes_between_members_as_percent_of_their_mean_size": 14.5}, "PBEsol against r²SCAN": {"on_each_member's_sign": {"agree": 5, "disagree": 0}, "on_each_pair's_order": {"agree": 6, "disagree": 0, "too_close_to_tell": 4}, "mean_difference": -0.064, "mean_absolute_difference_as_percent_of_the_mean_size": 0.0, "mean_absolute_difference_in_changes_between_members_as_percent_of_their_mean_size": 15.3}}}, {"quantity": "shift from free NEt3's C bonded to 2 H, N and C, in eV", "methods_and_checks": ["Plane-wave PAW DFT in VASP 6.6.1, as the difference of total energies with and without a core hole, corrected on a surface for the hole's periodic images. Each functional takes the same structure, which r²SCAN+rVV10 in our DFT code relaxed, mostly from a learned potential's proposal. Each element's binding energies are tied to one measured line, so the functionals' agreement on their size shows little, and it's their changes between members that test them. The runs have a frozen core, and on our test molecules r²SCAN's 2p shifts of Al, Si, P and S were on average 6 to 7% larger than all-electron PySCF's, by up to 0.6 eV, and some metals' were off by as large a share or more. A small shift whose initial- and final-state parts nearly cancel can be off by a larger one. A member with unlike atoms of an element gives the sort that its note names. Unless the quantity names an element, that atom can be of another element from one member to the next, as the one that binds comes first. Outside metals each face has its own zero, its vacuum level, so a change of binding energy between faces includes that of their potentials, and spectra wouldn't show it as it stands. Members can differ in their site and coverage, and their own records have the known errors."], "members": [{"member": "bare Co(0001)", "note": "1s of C in NEt3, bonded to 2 H, N and C; counted from free NEt3's C bonded to 2 H, N and C; its own record has a doubt; its sort is unchecked against measurements. With a hole in every cell the work function is under 2 eV, so the species probably draws too many electrons.", "r²SCAN": -0.14, "RPBE": -0.3, "PBEsol": -0.16}, {"member": "bare Cu(111)", "note": "1s of C in NEt3 (which has no bond to the surface), bonded to 2 H, N and C; counted from free NEt3's C bonded to 2 H, N and C; its own record has a doubt; its sort is unchecked against measurements", "r²SCAN": -0.86, "RPBE": -1.03, "PBEsol": -0.87}, {"member": "bare Mo(110)", "note": "1s of C in NEt3, bonded to 2 H, N and C; counted from free NEt3's C bonded to 2 H, N and C; its sort is unchecked against measurements", "r²SCAN": -0.58, "RPBE": -0.76, "PBEsol": -0.61}, {"member": "bare Ru(0001)", "note": "1s of C in NEt3, bonded to 2 H, N and C; counted from free NEt3's C bonded to 2 H, N and C; its sort is unchecked against measurements", "r²SCAN": -0.24, "RPBE": -0.41, "PBEsol": -0.26}, {"member": "bare W(110)", "note": "1s of C in NEt3, bonded to 2 H, N and C; counted from free NEt3's C bonded to 2 H, N and C; its sort is unchecked against measurements", "r²SCAN": -0.42, "RPBE": -0.62, "PBEsol": -0.51}], "agreement": {"margin": 0.1, "all methods": {"on_each_member's_sign": {"agree": 5, "disagree": 0}, "on_each_pair's_order": {"agree": 8, "disagree": 0, "too_close_to_tell": 2}}, "RPBE against r²SCAN": {"on_each_member's_sign": {"agree": 5, "disagree": 0}, "on_each_pair's_order": {"agree": 9, "disagree": 0, "too_close_to_tell": 1}, "mean_difference": -0.176, "mean_absolute_difference_as_percent_of_the_mean_size": 39.3, "mean_absolute_difference_in_changes_between_members_as_percent_of_their_mean_size": 5.1}, "PBEsol against r²SCAN": {"on_each_member's_sign": {"agree": 5, "disagree": 0}, "on_each_pair's_order": {"agree": 8, "disagree": 0, "too_close_to_tell": 2}, "mean_difference": -0.034, "mean_absolute_difference_as_percent_of_the_mean_size": 7.6, "mean_absolute_difference_in_changes_between_members_as_percent_of_their_mean_size": 9.6}}}, {"quantity": "shift from free NEt3's C bonded to 3 H and C, in eV", "methods_and_checks": ["Plane-wave PAW DFT in VASP 6.6.1, as the difference of total energies with and without a core hole, corrected on a surface for the hole's periodic images. Each functional takes the same structure, which r²SCAN+rVV10 in our DFT code relaxed, mostly from a learned potential's proposal. Each element's binding energies are tied to one measured line, so the functionals' agreement on their size shows little, and it's their changes between members that test them. The runs have a frozen core, and on our test molecules r²SCAN's 2p shifts of Al, Si, P and S were on average 6 to 7% larger than all-electron PySCF's, by up to 0.6 eV, and some metals' were off by as large a share or more. A small shift whose initial- and final-state parts nearly cancel can be off by a larger one. A member with unlike atoms of an element gives the sort that its note names. Unless the quantity names an element, that atom can be of another element from one member to the next, as the one that binds comes first. Outside metals each face has its own zero, its vacuum level, so a change of binding energy between faces includes that of their potentials, and spectra wouldn't show it as it stands. Members can differ in their site and coverage, and their own records have the known errors."], "members": [{"member": "bare Co(0001)", "note": "1s of C in NEt3, bonded to 3 H and C; counted from free NEt3's C bonded to 3 H and C; its own record has a doubt; its sort is unchecked against measurements. With a hole in every cell the work function is under 2 eV, so the species probably draws too many electrons.", "r²SCAN": -0.62, "RPBE": -0.8, "PBEsol": -0.65}, {"member": "bare Cu(111)", "note": "1s of C in NEt3 (which has no bond to the surface), bonded to 3 H and C; counted from free NEt3's C bonded to 3 H and C; its own record has a doubt; its sort is unchecked against measurements. With a hole in every cell the work function is under 2 eV, so the species probably draws too many electrons.", "r²SCAN": -0.59, "RPBE": -0.74, "PBEsol": -0.6}, {"member": "bare Mo(110)", "note": "1s of C in NEt3, bonded to 3 H and C; counted from free NEt3's C bonded to 3 H and C; its own record has a doubt; its sort is unchecked against measurements. With a hole in every cell the work function is under 2 eV, so the species probably draws too many electrons.", "r²SCAN": 0.03, "RPBE": -0.15, "PBEsol": -0.02}, {"member": "bare Ru(0001)", "note": "1s of C in NEt3, bonded to 3 H and C; counted from free NEt3's C bonded to 3 H and C; its own record has a doubt; its sort is unchecked against measurements. With a hole in every cell the work function is under 2 eV, so the species probably draws too many electrons.", "r²SCAN": 0.27, "RPBE": 0.12, "PBEsol": 0.25}, {"member": "bare W(110)", "note": "1s of C in NEt3, bonded to 3 H and C; counted from free NEt3's C bonded to 3 H and C; its own record has a doubt; its sort is unchecked against measurements. With a hole in every cell the work function is under 2 eV, so the species probably draws too many electrons.", "r²SCAN": 0.21, "RPBE": 0.01, "PBEsol": 0.12}], "agreement": {"margin": 0.1, "all methods": {"on_each_member's_sign": {"agree": 3, "disagree": 0, "too_close_to_tell": 2}, "on_each_pair's_order": {"agree": 8, "disagree": 0, "too_close_to_tell": 2}}, "RPBE against r²SCAN": {"on_each_member's_sign": {"agree": 3, "disagree": 0, "too_close_to_tell": 2}, "on_each_pair's_order": {"agree": 8, "disagree": 0, "too_close_to_tell": 2}, "mean_difference": -0.172, "mean_absolute_difference_as_percent_of_the_mean_size": 50.0, "mean_absolute_difference_in_changes_between_members_as_percent_of_their_mean_size": 5.0}, "PBEsol against r²SCAN": {"on_each_member's_sign": {"agree": 4, "disagree": 0, "too_close_to_tell": 1}, "on_each_pair's_order": {"agree": 8, "disagree": 0, "too_close_to_tell": 2}, "mean_difference": -0.04, "mean_absolute_difference_as_percent_of_the_mean_size": 11.6, "mean_absolute_difference_in_changes_between_members_as_percent_of_their_mean_size": 7.4}}}, {"quantity": "shift from the substrate's own line, of a surface atom that the species has changed, in eV", "methods_and_checks": ["Plane-wave PAW DFT in VASP 6.6.1, as the difference of total energies with and without a core hole, corrected on a surface for the hole's periodic images. Each functional takes the same structure, which r²SCAN+rVV10 in our DFT code relaxed, mostly from a learned potential's proposal. Each element's binding energies are tied to one measured line, so the functionals' agreement on their size shows little, and it's their changes between members that test them. The runs have a frozen core, and on our test molecules r²SCAN's 2p shifts of Al, Si, P and S were on average 6 to 7% larger than all-electron PySCF's, by up to 0.6 eV, and some metals' were off by as large a share or more. A small shift whose initial- and final-state parts nearly cancel can be off by a larger one. A member with unlike atoms of an element gives the sort that its note names. Unless the quantity names an element, that atom can be of another element from one member to the next, as the one that binds comes first. Outside metals each face has its own zero, its vacuum level, so a change of binding energy between faces includes that of their potentials, and spectra wouldn't show it as it stands. Members can differ in their site and coverage, and their own records have the known errors."], "members": [{"member": "bare Co(0001)", "note": "2p3/2 of surface Co bonded to 9 Co, and to N of the species; its own record has a doubt; its sort is unchecked against measurements", "r²SCAN": -0.16, "RPBE": -0.21, "PBEsol": -0.2}, {"member": "bare Mo(110)", "note": "3d5/2 of surface Mo bonded to 10 Mo, and to N of the species; its sort is unchecked against measurements", "r²SCAN": -0.1, "RPBE": -0.12, "PBEsol": -0.11}, {"member": "bare Ru(0001)", "note": "3d5/2 of surface Ru bonded to 9 Ru, and to N of the species; its sort is unchecked against measurements", "r²SCAN": -0.24, "RPBE": -0.24, "PBEsol": -0.2}, {"member": "bare W(110)", "note": "4f7/2 of surface W bonded to 10 W, and to N of the species; its sort is unchecked against measurements", "r²SCAN": -0.11, "RPBE": -0.1, "PBEsol": -0.09}], "agreement": {"margin": 0.1, "all methods": {"on_each_member's_sign": {"agree": 2, "disagree": 0, "too_close_to_tell": 2}, "on_each_pair's_order": {"agree": 1, "disagree": 0, "too_close_to_tell": 5}}, "RPBE against r²SCAN": {"on_each_member's_sign": {"agree": 2, "disagree": 0, "too_close_to_tell": 2}, "on_each_pair's_order": {"agree": 2, "disagree": 0, "too_close_to_tell": 4}, "mean_difference": -0.015, "mean_absolute_difference_as_percent_of_the_mean_size": 13.1, "mean_absolute_difference_in_changes_between_members_as_percent_of_their_mean_size": null}, "PBEsol against r²SCAN": {"on_each_member's_sign": {"agree": 2, "disagree": 0, "too_close_to_tell": 2}, "on_each_pair's_order": {"agree": 1, "disagree": 0, "too_close_to_tell": 5}, "mean_difference": 0.0025, "mean_absolute_difference_as_percent_of_the_mean_size": 18.0, "mean_absolute_difference_in_changes_between_members_as_percent_of_their_mean_size": null}}}]}